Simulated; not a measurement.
{"fragment": "BH2", "formula": "BH2", "covered_by": "acac*, 3 in the cell, or 1.9 a nm²", "abbreviations": {"acac": "acetylacetonate, C5H7O2"}, "face": "Ir(111)", "about": "Part of a network of reactions for the thermal atomic layer deposition of Ir on itself. The slab was cut from the crystal at rev-vdW-DF2's lattice (a = 3.859 Å), and is 11.1 Å thick, with its lowest 67% of atoms held. In rev-vdW-DF2's tests of this slab with Cl, CO and an adatom, a finer k-mesh than the energies' moved an energy of adsorption by up to 0.02 eV (1.0%), a wider cell (where the site was the same) by 0.05 eV (2.3%), and more held layers by 0.06 eV (2.9%), where the percentages are of those energies' mean size.", "method": "Plane-wave PAW DFT in our DFT code. rev-vdW-DF2 made the structures and vibrations, from starts that learned potentials proposed, and r²SCAN+rVV10, optB88-vdW and RPBE are single points on those structures. optB88-vdW is close kin to rev-vdW-DF2, so their agreement shows little. RPBE has no dispersion, so it binds large fragments too weakly, to the slab and to each other. A star marks what is adsorbed. Energies are electronic, with no zero-point energy unless they say so. PET-MAD ran with D3 dispersion. The slab is Ir150, with its lowest 100 atoms held, in a cell of 1.61 nm² by 30 Å, with a dipole correction. Its k-mesh is 2×2 shifted for structures and 3×3 shifted for energies, which are extrapolated from a Gaussian smearing of 0.2 eV. Each energy had a search for lower electronic states. rev-vdW-DF2's also tested for a magnet, and the other methods have spin only where it found one. In a bond or a structure the slab's atoms are marked (s) and the layer's (l), and z is from the slab's highest atom under the layer alone. Atoms count as bonded within 1.22 times the sum of their covalent radii plus 0.1 Å, and hollows of different stacking aren't told apart. Wavenumbers are with the slab held still, so by the reduced mass the stretch of a bond to one of its atoms is too low, by up to about half where that atom is much the lighter. The layer is held still too, so the stretch of a heavy atom's bond to one of its light atoms can be several times too low. The layer's copies are spectators, and whatever the equation names is added to them. Every structure has that same count, which stay whole on the slab but are arranged anew, and its energy is taken against the layer alone, as its own search arranged it, which needn't be the lowest way. What is added can squeeze the spectators into the rest of a small cell, which can cost more than on a wide face at this coverage. Only a metal atom that is added, bare or in a complex, may bond to spectators, and not if one of its ligands is their like. Any other bond to one counts as another species, and so as another step. Whether such a layer would form, or last at a process's temperature, isn't tested here.", "the_layer_alone_in_rev-vdW-DF2": {"copies_by_their_bonds": {"C to 1 Ir (×2); O to 1 Ir (×2)": 3}}, "known_errors": ["Against 9 binding energies of H, O and small molecules on Ru, Rh and Ir, derived from measurements, the mean absolute error was 0.33 eV (29% of the mean size) in rev-vdW-DF2, 0.49 (43%) in r²SCAN+rVV10, 0.33 (29%) in optB88-vdW and 0.29 (25%) in RPBE. In rev-vdW-DF2, all of them were too strong. RPBE's error is mostly that of NH₃ and two alkanes, which it binds too weakly or not at all. In rev-vdW-DF2, 7 differences between them of over 0.2 eV (0.61 on average) were 25% off, and 100% had the right sign. So rev-vdW-DF2 missed our pass mark (0.2 eV and 25%, with differences under 50% off and 85% right in sign). Trends between faces are barely tested. No measured case had a halogen, a precursor or a large ligand, or was on Mo or a compound.", "That check is of clean faces. Among spectators only two values were checked, water's binding among O on Ru and CO's barrier to burning among O on Rh (with 0.44 of a layer, against the measured 0.5), and the mean absolute error was 0.18 eV (20% of the mean size) in rev-vdW-DF2, 0.33 (37%) in r²SCAN+rVV10, 0.18 (21%) in optB88-vdW and 0.27 (30%) in RPBE. These are too few for a pass.", "A lower arrangement may exist. A fragment that is no step's reactant has seldom had such a start.", "Of 161 random states and tops on covered faces, a search twice as long from another seed found one lower by over 0.1 eV for 29 (18%), by 1.12 eV at most, and only a higher one for 25. It found one for 1 of the 2 that had none.", "In 14 random cases with no spin in the narrower cells, VASP's r²SCAN+rVV10 gave the saddles' heights over their two ends within 0.008 eV of this program's on average (1.0% of their mean size), and 0.04 eV at worst."], "search": "The learned potential PET-MAD relaxed 73 starts, and then 32 changes to the lowest. Some were set aside, as it broke up (35 starts); a spectator broke up (7 starts); it bonded to a spectator (6 starts). Another learned potential relaxed the lowest again. DFT relaxed 3 of the proposed structures.", "reaction": "BH3(g) → BH2* + 0.5 H2(g)", "its_energy_eV": {"covered": {"rev-vdW-DF2": -2.18, "r²SCAN+rVV10": -2.5, "optB88-vdW": -1.94, "RPBE": -1.58, "range": "0.92 eV, 45% of their mean size (0.56 eV without RPBE)", "signs": "agree"}, "clean": {"rev-vdW-DF2": -2.28, "r²SCAN+rVV10": -2.62, "optB88-vdW": -2.03, "RPBE": -1.75}}, "rise_from_the_clean_face_eV": {"rev-vdW-DF2": 0.1, "r²SCAN+rVV10": 0.12, "optB88-vdW": 0.09, "RPBE": 0.17, "range": "0.08 eV, 67% of their mean size (0.03 eV without RPBE)", "signs": "agree"}, "in_rev-vdW-DF2": {"bonded": "B to 3 Ir; H to 1 Ir (×2)", "bonded_on_the_clean_face": "B to 3 Ir; H to 1 Ir (×2)", "bonds_to_the_slab_Å": {"B1–Ir(s)": [2.05, 2.1, 2.1], "H2–Ir(s)": [1.83], "H3–Ir(s)": [1.82]}, "own_bonds_Å": {"B1–H2": 1.34, "B1–H3": 1.35}, "bader_charge_e": 0.1, "bader_charges_e": {"B1": 0.77, "H2": -0.34, "H3": -0.32}, "work_function_eV": {"the_layer_alone": 4.07, "with_it": 4.03}, "wavenumbers_cm-1": "389 432 477 520 615 657 989 1741 1804", "to_the_nearest_spectators_Å": ["H2–H(l) 2.43", "H3–O(l) 2.90", "H3–H(l) 3.12"], "structure_Å": "B1 0.00 0.00 1.25; H2 -0.04 1.24 1.75; H3 1.07 -0.67 1.73; Ir(s) -1.40 -0.79 -0.02; Ir(s) 0.04 1.67 -0.03; Ir(s) 1.47 -0.79 -0.04; H(l) 1.61 2.55 2.96; O(l) 0.54 -3.52 1.88; H(l) 2.90 -2.22 3.73"}, "notes": ["Some of the clean face's values are from a cell of another width."], "run_times": ["a search for a fragment's layers with the learned potential PET-MAD (276 atoms): 7,503 s on 16 vCPUs (AMD EPYC).", "anneals by molecular dynamics, and relaxations with a learned potential, and not DFT (192 atoms): 112 s on one shared H100.", "relaxations with a learned potential, and not DFT, 2 runs (192 to 195 atoms): 2 to 3 s each on one shared H100.", "rev-vdW-DF2 relaxation of a slab in our DFT code, 7 runs (192 to 195 atoms): 374 to 902 s each on 16 vCPUs (AMD EPYC, Intel Xeon).", "a run of our DFT code that needed more memory, 3 runs (192 to 195 atoms): 279 to 361 s each on 16 vCPUs (AMD EPYC).", "rev-vdW-DF2 single point on a slab in our DFT code, with a search for lower electronic states, 3 runs (192 to 195 atoms): 755 to 841 s each on 32 vCPUs (AMD EPYC).", "a search for a fragment's poses with the learned potential PET-MAD (153 atoms): 206 s on 16 vCPUs (Intel Xeon).", "a search for a fragment's poses among spectators with the learned potential PET-MAD (195 atoms): 1,018 s on 16 vCPUs (AMD EPYC).", "r²SCAN+rVV10 single point on a slab in our DFT code, with a search for lower electronic states, 2 runs (192 to 195 atoms): 957 to 1,013 s each on 16 vCPUs (AMD EPYC, Intel Xeon).", "optB88-vdW single point on a slab in our DFT code, with a search for lower electronic states, 2 runs (192 to 195 atoms): 366 to 988 s each on 16 vCPUs (AMD EPYC, Intel Xeon).", "RPBE single point on a slab in our DFT code, with a search for lower electronic states, 2 runs (192 to 195 atoms): 261 to 283 s each on 16 vCPUs (AMD EPYC).", "rev-vdW-DF2 single point on a slab in our DFT code, with a search for lower electronic states (192 atoms): 160 s on 16 vCPUs (AMD EPYC).", "rev-vdW-DF2 force constants of an adsorbate by finite differences in our DFT code (195 atoms): 1,315 s on 16 vCPUs (AMD EPYC)."]}